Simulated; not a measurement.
{"formula": "ZnCr2VO6", "space_group": "P1", "property": "magnetic ordering temperature, exchange couplings and magnons", "method": {"name": "r²SCAN+U (U = 1 eV on Cr and 1 eV on V) fit to collinear orders' energies, with a classical Monte Carlo", "program": "The DFT code and UppASD 6.0.2", "known_error": "On oxides and fluorides with a U it was mostly too low, and came within a quarter of the measured ordering temperature for 7 of 9 in our first test but only 1 of 11 in a second, where it gave 0.1 to 2 times the measured one, and it was far too high for a ferromagnetic iodide."}, "notes": ["These values belong to the calculated collinear order, which may well not be the real one, and another order would have others.", "The couplings are from the energies of collinear orders, with the relaxed crystal held. 27 runs were made, in cells of up to 20 atoms. The k-meshes have 90 to 216 points.", "The Curie–Weiss temperature is much rougher than an ordering temperature, and can have the wrong sign where couplings compete.", "A coupling's neighbours are the number of such pairs that an atom of its first site has, on average.", "With a U the couplings and magnons may still be too strong. Classical spins order too low, which can hide that in the temperature.", "An element's sites are numbered as they come in the structure.", "The remaining notes are on the crystal's structure and ground state.", "In our tests on oxides, the gap in r²SCAN with a U missed measured ones by 0.5 eV on average, and was about as often too wide as too narrow.", "r²SCAN+U can choose the wrong magnetic order, or give one to a crystal that really has none."], "caution": "Some of these results are doubtful; see the notes after them.", "structure": {"cell": {"a": 4.979, "b": 5.024, "c": 5.366, "alpha": 90.88, "beta": 117.24, "gamma": 119.24}, "sites": [["Zn", "1a", 0, 0, 0], ["Cr", "1a", 0.4422, 0.2138, 0.6467], ["Cr", "1a", 0.4506, 0.7221, 0.158], ["V", "1a", 0.0416, 0.5201, 0.5526], ["O", "1a", 0.2692, 0.9262, 0.8613], ["O", "1a", 0.274, 0.8085, 0.3874], ["O", "1a", 0.5286, 0.5985, 0.8545], ["O", "1a", 0.5962, 0.4493, 0.3812], ["O", "1a", 0.9495, 0.1252, 0.3627], ["O", "1a", 0.9512, 0.3383, 0.8604]], "relaxed_in": "r²SCAN+U (U = 1 eV on Cr and 1 eV on V)", "starting_structure": "a calculated one from the Alexandria database"}, "values": {"curie_temperature_K": 47, "mean_field_temperature_K": 97, "curie_weiss_temperature_K": 72, "model_keeps_the_order": true, "magnon_bandwidth_meV": 65, "spin_wave_stiffness_meV_Å2": 21, "exchange_stiffness_pJ_per_m": 0.6, "mean_spins_with_what_they_induce_μB": {"Cr1": 3.0, "Cr2": 3.0, "V": 1.0}, "chief_couplings": [{"pair": "Cr2–V", "distance_Å": 2.75, "neighbours": 1, "J_meV": 1.2}, {"pair": "Cr2–V", "distance_Å": 3.38, "neighbours": 1, "J_meV": 6.1}, {"pair": "Cr2–V", "distance_Å": 3.42, "neighbours": 1, "J_meV": 15.5}, {"pair": "Cr2–V", "distance_Å": 3.42, "neighbours": 1, "J_meV": -1.6}, {"pair": "Cr1–V", "distance_Å": 2.91, "neighbours": 1, "J_meV": 2.7}, {"pair": "Cr1–V", "distance_Å": 2.95, "neighbours": 1, "J_meV": -1.0}, {"pair": "Cr1–Cr2", "distance_Å": 3.6, "neighbours": 1, "J_meV": 3.0}, {"pair": "Cr1–Cr2", "distance_Å": 3.66, "neighbours": 1, "J_meV": 2.2}, {"pair": "Cr1–Cr2", "distance_Å": 3.69, "neighbours": 1, "J_meV": 3.3}, {"pair": "Cr1–Cr2", "distance_Å": 3.69, "neighbours": 1, "J_meV": 1.5}, {"pair": "Cr1–Cr2", "distance_Å": 3.72, "neighbours": 1, "J_meV": 2.1}]}, "ground_state": {"method": "r²SCAN+U", "program": "dft", "energy_above_hull_meV_per_atom": 76, "magnetic_order": "ferromagnetic", "kind_of_order_is_decided_in_this_method": false}, "notes_on_the_results": {"notes": ["They are fitted to E = −Σ J e·e over pairs of unit vectors, so a positive J favours parallel spins. There are 16 couplings, out to 5.0 Å, which take in those of longer bonds. Of the couplings, 5 are too small to tell from none, and taken as none. The fit has no separate term for one bond within that reach, at 4.98 Å, so its coupling is either missing or taken in by others. The fit misses the energies by 0.60 meV per spin, where those energies span 23 meV per spin. So large a misfit could hide weak couplings that matter, so the results are rough.", "All of one atom's couplings add up to: Cr1 +13.8, Cr2 +33.3, V +22.9 meV.", "In the model this order is stable against every small turn, so no spiral, canting or other order lies lower.", "The magnons are from linear spin-wave theory without anisotropy. Their stiffness is the geometric mean of three principal values that run from 7.8 to 53 meV Å².", "With the same couplings, quantum spins that all had one S would have mean-field and Curie–Weiss temperatures (S + 1)/S times as large as these classical ones. But the model's moments differ in size, and if the real spins do too, no such factor holds.", "The remaining notes are on the crystal's structure and ground state.", "The magnetic order is undecided, since the lowest states are too close to rank with confidence.", "The gap depends on the order: in r²SCAN+U and on the same k-points, another state, with opposed spins and no net moment, has a gap that is 0.30 eV wider."]}, "run_times": {"this_property": ["r²SCAN+U single point, 27 runs (spin-polarised): from 16 s (20 atoms, 96 k-points) to 38 s (20 atoms, 108 k-points) on 16 vCPUs (AMD EPYC), summing to 11 min.", "UppASD, classical Heisenberg Monte Carlo temperature scan with the model's ground state and spin waves (3 spins and 11 couplings per cell, supercells of some thousands of spins): 15 s on 16 vCPUs (Intel Xeon).", "Together these used 2.9 vCPU-hours."]}}